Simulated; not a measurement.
{"formula": "Y6Sn2BiSe3", "space_group": "C2/m", "property": "Bader charges", "method": {"name": "r²SCAN+rVV10, with Bader's analysis of the density", "program": "our DFT code", "known_error": "In our tests on over 100 crystals, our DFT code's and VASP's mean charges of an element differed by 0.01 e in the median, and by about 0.3 e at most, in perchlorates, where our DFT code's match a calculation with all the electrons."}, "notes": ["A Bader charge is not an oxidation state: in a salt it's usually smaller, and in an alloy it also counts how the atoms share the space.", "Our own script averages the atoms' charges, and gives any maximum of the density on a bond between two like atoms of a non-metal or metalloid to those atoms.", "Electrons between the atoms, as in an electride, count as an atom's unless the density has a maximum there.", "The values leave out spin–orbit coupling."], "structure": {"cell": {"a": 18.509, "b": 4.254, "c": 8.491, "beta": 102.83}, "sites": [["Y", "4i", 0.1662, 0, 0.5858], ["Y", "4i", 0.1705, 0, 0.085], ["Y", "4i", 0.4991, 0, 0.7401], ["Sn", "4i", 0.3333, 0, 0.6665], ["Bi", "2a", 0, 0, 0], ["Se", "2c", 0, 0, 0.5], ["Se", "4i", 0.335, 0, 0.1661]], "relaxed_in": "r²SCAN+rVV10", "starting_structure": "a calculated one from the Alexandria database"}, "values": {"mean_charges_e": {"Y": 1.71, "Sn": -1.96, "Bi": -1.71, "Se": -1.54}, "mean_basin_volumes_Å3": {"Y": 16.8, "Sn": 40.7, "Bi": 41.5, "Se": 34.1}}, "ground_state": {"method": "r²SCAN+rVV10", "program": "our DFT code", "energy_above_hull_meV_per_atom": 32, "magnetic_order": "none"}, "run_times": {"this_property": ["Our DFT code, r²SCAN+rVV10 single point with Bader charges (12 atoms, 288 k-points): 24 s on 16 vCPUs (AMD EPYC)."]}}